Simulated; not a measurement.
{"formula": "HgCd2Te3", "space_group": "Cmc2_1", "property": "spontaneous polarisation and its reversal", "method": {"name": "r²SCAN+rVV10, with a search for a non-polar structure from which the Berry phase could be followed, at 0 K", "program": "The DFT code, with our own scripts for that search", "known_error": "In our tests on eight crystals a second program repeated the reference's energy within about 4 meV per atom, but those references all had sound paths to their crystals, and lay less than 200 meV per atom above them."}, "notes": ["The reference was relaxed with its symmetry held, and is given with its own axes, origin and order of sites.", "Of six far references that were found, DFT was given only the two that a learned potential, PET-OMat, chose after relaxing each itself. No value here is the potential's.", "References were sought only in the crystal's primitive cell. An antipolar order that needs a larger cell wasn't tried, and could lie far lower, even below the crystal.", "The values leave out spin–orbit coupling.", "The remaining notes are on the crystal's structure and ground state.", "The ground state's two gaps alone don't show whether spin–orbit coupling has inverted the bands.", "Without spin–orbit coupling, a narrow gap in r²SCAN+rVV10 of a compound of Sb, Te, Hg or Tl can be too wide as well as too narrow.", "With spin–orbit coupling a gap in r²SCAN+rVV10 is usually too narrow, unless the bands are inverted, so it needn't be nearer the real one than the gap without."], "caution": "Some of these results are doubtful; see the notes after them.", "structure": {"cell": {"a": 13.802, "b": 7.971, "c": 7.563}, "sites": [["Hg", "4a", 0, 0.1668, 0], ["Cd", "8b", 0.1669, 0.3333, 0.4988], ["Te", "4a", 0, 0.167, 0.374], ["Te", "8b", 0.1669, 0.3338, 0.8723]], "relaxed_in": "r²SCAN+rVV10", "starting_structure": "a calculated one from the Open Quantum Materials Database"}, "values": {"spontaneous_polarisation_μC_per_cm2": null, "switching_barrier_upper_bound_meV_per_atom": null, "polar_well_depth_upper_bound_meV_per_atom": null, "ideal_switching_field_upper_bound_MV_per_cm": null, "reference_energy_above_the_crystal_meV_per_atom": 145, "reference_structure": {"space_group": "Cmcm", "cell": {"a": 14.527, "b": 8.381, "c": 6.678}, "sites": [["Hg", "4c", 0, 0.1647, 0.25], ["Cd", "8g", 0.1666, 0.6671, 0.25], ["Te", "4c", 0, 0.8333, 0.25], ["Te", "8g", 0.1661, 0.333, 0.25]]}}, "ground_state": {"method": "r²SCAN+rVV10", "program": "dft", "energy_above_hull_meV_per_atom": 8, "magnetic_order": "none"}, "notes_on_the_results": {"notes": ["No polarisation or barrier is given. The reference is a non-polar structure halfway to the reversed crystal, but it has no gap, or one under 0.15 eV, in r²SCAN+rVV10 (whose gaps are usually too narrow). Each atom is taken straight to a nearby place of its kind in the reversed copy, so routes on which a group turns far, and most on which layers slide, aren't tried.", "With no path to it, a reference this high says little of how firmly the crystal is polar, and no depth is given for the polar well.", "The search went on to far references, which take a large shear, or a shift of over 1.2 Å for some atom or 0.56 Å as a root mean square. Their paths' values are printed only for comparison, since a real crystal may well not switch by so long a route.", "A far one, in space group C2/c, lies 69.4 meV per atom above the crystal. Its unrelaxed path's barrier is 269 meV per atom, and it carries 43.6 μC/cm².", "A far one, in space group I4/mmm, lies 104 meV per atom above the crystal. It gives no polarisation, since it has no gap, or one under 0.15 eV, in r²SCAN+rVV10 (whose gaps are usually too narrow)."]}, "run_times": {"this_property": ["r²SCAN+rVV10 relaxation, 7 runs (12 atoms): from 11 s (50 k-points, 3 steps) to 30 s (50 k-points, 14 steps) on 16 vCPUs (AMD EPYC), summing to 2.1 min.", "The learned potential PET-OMat, screening of polarisation-switching paths (12 atoms, 6 paths): 38 s on 4 vCPUs (AMD EPYC).", "r²SCAN+rVV10 single point, 2 runs (12 atoms): 11 s (256 k-points) and 11 s (120 k-points) on 16 vCPUs (AMD EPYC).", "r²SCAN+rVV10 single point with band energies, 2 runs (12 atoms, 30 k-points): 12 s (bands at 40 k-points) and 15 s (bands at 63 k-points) on 16 vCPUs (AMD EPYC).", "r²SCAN+rVV10 single point with band energies (12 atoms, 30 k-points, bands at 15 k-points): 18 s on 4 vCPUs (AMD EPYC).", "r²SCAN+rVV10 single point with Berry-phase polarisation, 4 runs (12 atoms, 80 k-points): 98 s to 2.2 min each on 4 vCPUs (AMD EPYC), summing to 7.9 min.", "r²SCAN+rVV10 single point with Berry-phase polarisation, 6 runs (12 atoms, 80 k-points): 53 to 93 s each on 16 vCPUs, summing to 6.4 min.", "Together these used 3.1 vCPU-hours."]}}